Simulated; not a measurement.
{"formula": "LiZnNbO4", "space_group": "P4_322", "property": "the electronic and static permittivities, Born charges and optical vibrations at Γ", "method": {"name": "the dielectric response, starting from the crystal as relaxed in HSE06+D3", "program": "our DFT code", "run_in": "HSE06+D3", "by_quantity": ["birefringence: HSE06+D3, of the electrons alone, at long wavelengths; in size", "refractive index: HSE06+D3, of the electrons alone, at long wavelengths"], "in_general": "Perturbation theory gives the electronic permittivity and, except in most magnets, the Born charges. Where it can't take the ground state's functional, another stands in. Harmonic vibrations give the ions' part. Against measurements, r²SCAN's electronic permittivity was typically 5% off (HSE06's 2%), at worst 31% high or 66% low, and the top frequency 3%. Across 120 crystals, r²SCAN's static permittivity was typically 4% off below 20, and 21% above. Our DFT code gives the electrons' response and force constants. A repeat uses VASP. Our own scripts take slopes where runs give only forces or Berry phases, impose symmetry and sum rules, find the modes, and apply Gonze and Lee's formulas.", "caveats": ["Our DFT code calculated the response to a field and the vibrations at Γ by perturbation theory in HSE06+D3, for the relaxed crystal. The force constants come from a coarser k-mesh than usual, and are corrected by the change that r²SCAN shows between the two. The field's k-mesh was a little too coarse. So the response is corrected by two thirds of the change that r²SCAN shows from that mesh to a converged one, since HSE06's electronic permittivity changed by about that share in our tests.", "Those differ slightly, which adds to the error of any difference between the runs, and can by itself fail a check."]}, "structure": {"cell": {"a": 6.02, "c": 8.289}, "sites": [["Li", "4a", 0, 0.2165, 0], ["Zn", "4c", 0.2577, 0.2577, 0.625], ["Nb", "4b", 0.5, 0.2134, 0], ["O", "8d", 0.0177, 0.2624, 0.252], ["O", "8d", 0.2655, 0.4808, 0.0158]], "relaxed_in": "HSE06+D3", "starting_structure": "a measured one from the Crystallography Open Database"}, "values": {"electronic_permittivity": 3.93, "static_permittivity": 15.2, "refractive_index": 1.983, "birefringence": 0.031, "lowest_optical_vibration_at_Γ_in_cm⁻¹": 92, "highest_vibration_at_Γ_without_the_longitudinal_shift_in_cm⁻¹": 847, "highest_vibration_at_Γ_with_the_longitudinal_shift_in_cm⁻¹": 873}, "notes_on_the_results": {"notes": ["Our DFT code calculated the response to a field and the vibrations at Γ by perturbation theory in HSE06+D3, for the relaxed crystal. The force constants come from a coarser k-mesh than usual, and are corrected by the change that r²SCAN shows between the two. The field's k-mesh was a little too coarse. So the response is corrected by two thirds of the change that r²SCAN shows from that mesh to a converged one, since HSE06's electronic permittivity changed by about that share in our tests. Uncorrected, its mean is 3.88.", "Electronic permittivity ε∞, with the ions held: 3.89 in the plane of a and b and 4.01 along c, with a mean of 3.93. Well below the gap and above the vibrations, the mean gives a refractive index of 1.983, and the birefringence is 0.031, with the higher index for a field along c.", "Born charges in e, as means over directions: Li +1.08 (principal values +0.83, +0.91 and +1.50), Zn +2.43 (principal values +2.18, +2.40 and +2.71), Nb +5.66 (principal values +4.93, +5.51 and +6.53), O1 −2.17 (principal values −3.66, −1.58 and −1.28), O2 −2.41 (principal values −3.47, −2.48 and −1.27).", "Static permittivity, with the ions free and the cell held: 13.5 in the plane of a and b and 18.5 along c, with a mean of 15.2. Of the 11.2 that the ions add to the mean, 1.34 comes from the vibration at 200 cm⁻¹ (kinetic energy 61% O and 36% Zn), 1.29 from that at 240 cm⁻¹ (45% O, 25% Zn and 22% Nb) and 1.13 from that at 346 cm⁻¹ (60% O, 17% Zn, 13% Nb and 10% Li). The lowest vibration that adds 0.1 or more is at 124 cm⁻¹ (71% Zn and 18% O), and adds 0.63. The polar vibrations' mean frequency, weighted by what each adds and taken over inverse squares, is 242 cm⁻¹. That leaves out those under 124 cm⁻¹, which together add only 0.09.", "Optical vibrations at Γ, without the longitudinal shift, run from 92 to 847 cm⁻¹, and number 81. The lowest one's kinetic energy is 60% Nb, 20% O and 11% Zn, and the highest one's 95% O. With the field that a long polar wave brings, the highest frequency in any direction is 873 cm⁻¹, and that vibration's kinetic energy is 86% O."]}, "run_times": {"this_calculation": ["Our DFT code, HSE06+D3 DFPT Γ-point phonons with their ground state (28 atoms, 18 k-points): 5.8 min on 16 vCPUs (AMD EPYC).", "Our DFT code, r²SCAN DFPT Γ-point phonons with their ground state, 2 runs (28 atoms): 42 s (18 k-points) and 44 s (36 k-points) on 16 vCPUs.", "Our DFT code, HSE06 single point (28 atoms, 8 k-points): 12 s on 16 vCPUs (AMD EPYC).", "Our DFT code, HSE06 DFPT permittivity and Born charges with their ground state (28 atoms, 8 k-points): 8.6 min on 16 vCPUs (Intel Xeon).", "Our DFT code, r²SCAN DFPT permittivity and Born charges with their ground state (28 atoms, 8 k-points): 67 s on 4 vCPUs (AMD EPYC).", "Our DFT code, r²SCAN DFPT permittivity and Born charges with their ground state (28 atoms, 36 k-points, further k-points of its own for the field's response): 13 s on 16 vCPUs (Intel Xeon).", "Together these used 4.4 vCPU-hours."]}}